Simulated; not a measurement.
{"formula": "HgO", "space_group": "Pnma", "property": "large polarons", "method": {"name": "r²SCAN+rVV10, by Fröhlich's model and Feynman's solution of it, from the band masses, the Born charges and the vibrations at Γ, with the response to a field in r²SCAN", "program": "dft", "known_error": "In our tests on six simple semiconductors and halides, the electrons' coupling lay within 20% of the value that follows from measurements in five (listed by Devreese, arXiv:cond-mat/0004497) and was half of it in CuCl (whose measured phonon we took from memory), and holes, edges of d or f bands and compounds of Pb, Bi or Po weren't tested."}, "notes": ["Spin–orbit coupling is left out. Where an edge is made of the levels of Hg, other than s levels, it can change that carrier's mass severalfold, and the other values change with the mass.", "Masses are in electron masses, at the polar phonons' energy from each band edge, and α is the Fröhlich coupling. The model leaves out short-range forces, which can trap a carrier whatever its α.", "Here k is in the reciprocal vectors of the cell that is given.", "The remaining notes are on the crystal's structure and ground state.", "The gap in r²SCAN+rVV10 is typically 20 to 30% too narrow, by our tests."], "caution": "Some of these results are doubtful; see the notes after them.", "structure": {"cell": {"a": 6.642, "b": 5.483, "c": 3.519}, "sites": [["Hg", "4c", 0.1143, 0.25, 0.2491], ["O", "4c", 0.3634, 0.25, 0.5858]], "relaxed_in": "r²SCAN+rVV10", "starting_structure": "a measured one from the Crystallography Open Database"}, "values": {"electron_frohlich_coupling": 1.89, "electron_polaron_binding_meV": 72, "electron_polaron_mass_m_e": 1.9, "hole_frohlich_coupling": 1.89, "hole_polaron_binding_meV": 73, "hole_polaron_mass_m_e": 2.1, "mean_longitudinal_polar_phonon_meV": 37}, "ground_state": {"method": "r²SCAN+rVV10", "program": "dft", "energy_above_hull_meV_per_atom": 0, "magnetic_order": "none"}, "notes_on_the_results": {"notes": ["ε∞ is 5.73 and ε₀ is 10.8, and 1/ε∞ − 1/ε₀, as a mean over directions, is 0.0804. The longitudinal polar modes that screen most lie between 22 and 79 meV. One mean stands for them only roughly.", "Electrons, at a point near k = (0, 0, 0.1): the conductivity mass is 1.2, and α uses ⟨√m⟩² = 1.2. Summed over the polar modes, α is 1.89, and with a mean phonon of 37 meV the length √(ħ/2mω) is 9.4 Å. The polaron is bound by 71.6 meV, and its mass is 1.9. With the band's anisotropy, the coupling adds to the polaron's mass, to first order, as α = 2.18 would in a round band. By direction and band, the masses run from about 0.54 to 5.1 or more, so one mass stands for them only roughly.", "Holes, at a point near k = (0, 0.5, 0.19): the conductivity mass is 1.3, and α uses ⟨√m⟩² = 1.6, over 2 bands. Summed over the polar modes, α is 1.89, and with a mean phonon of 38 meV the length √(ħ/2mω) is 7.9 Å. The polaron is bound by 73.5 meV, and its mass is 2.1. With the band's anisotropy, the coupling adds to the polaron's mass, to first order, as α = 2.59 would in a round band. The bands' mixing, which is left out, would make the polaron heavier. By direction and band, the masses run from about 0.53 to 6.9 or more, so one mass stands for them only roughly. The band is no ellipsoid, and by a rough estimate its warping could change the polaron's mass by a tenth to a fifth.", "Each band within 0.12 eV of an edge is calculated out to 0.4 Å⁻¹ from it, and interpolated smoothly between the calculated directions. The conductivity mass is from the carriers' mean squared speed in those bands, by Boltzmann's weights. Their kT is set to two fifths of the phonons' energy, so that a parabolic band's current would be carried at that energy.", "For the coupling and the range of masses, a band is taken as a parabola in each direction, which understates α and the polaron's mass where it flattens further out. Where it doesn't reach the phonons' energy, the parabola is fitted where it comes nearest to that, and is rough. In the coupling, a split-off band counts by its Boltzmann factor at 300 K, or is left out if it's over 0.04 eV away and flat in some direction. A polaron's mass is the conductivity mass times the factor that Feynman's whole solution gives for the ellipsoid that best fits its band.", "With so narrow a calculated gap, ε∞ and a light band's mass can be far off, and the polarons' values with them."]}, "run_times": {"this_property": ["r²SCAN+rVV10 finite-difference Γ-point phonons with their ground state (8 atoms, 120 k-points): 49 s on 16 vCPUs (AMD EPYC).", "r²SCAN DFPT permittivity and Born charges with their ground state (8 atoms, 120 k-points, 480-point k-mesh for the field's response in a reduced basis): 67 s on 16 vCPUs (AMD EPYC).", "r²SCAN+rVV10 single point with band energies, 5 runs (8 atoms, 80 k-points): from 4 s (bands at 1 k-point) to 45 s (bands at 169 k-points) on 4 vCPUs, summing to 70 s.", "Together these used 36 vCPU-minutes."]}}